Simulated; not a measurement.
{"formula": "ZrSbSe", "space_group": "Immm", "property": "electric field gradients and quadrupole couplings", "method": {"name": "r²SCAN", "program": "dft", "known_error": "In our tests on 74 crystals, 83 quadrupole couplings of various elements lay typically 10% from the measured ones, and within 25% four times in five, though small ones can be far off."}, "notes": ["The gradients are for atoms at rest. Vzz is the tensor's principal value of largest size. A coupling is the size of eQVzz/h, for the isotope's tabulated quadrupole moment Q (Stone, IAEA, INDC(NDS)-0833, 2021).", "Spin–orbit coupling is left out, which can move the gradients at and beside Sb. In our tests it moved some heavy elements' by next to nothing, and Bi's in Bi₂Se₃ by over half."], "caution": "Some of these results are doubtful; see the notes after them.", "values": {"sites": {"Zr": {"Vzz_1e21_V_per_m2": 5.88, "asymmetry": 0.22, "isotope": "91Zr", "quadrupole_coupling_size_MHz": 25.0, "highest_NQR_line_MHz": 7.44}, "Sb": {"Vzz_1e21_V_per_m2": 25.0, "asymmetry": 0.57, "Vzz_axis": "along b (towards a neighbouring Sb)", "isotope": "121Sb", "quadrupole_coupling_size_MHz": 328, "highest_NQR_line_MHz": 93.3}, "Se": {"Vzz_1e21_V_per_m2": -4.01, "asymmetry": 0.61}}}, "structure": {"cell": {"a": 3.822, "b": 5.65, "c": 13.109}, "sites": [["Zr", "4i", 0, 0, 0.3596], ["Sb", "4g", 0, 0.2429, 0], ["Se", "4j", 0.5, 0, 0.2108]], "relaxed_in": "r²SCAN", "starting_structure": "a calculated one from the Alexandria database"}, "ground_state": {"method": "r²SCAN", "program": "dft", "energy_above_hull_meV_per_atom": 31, "magnetic_order": "none"}, "notes_on_the_results": {"notes": ["By Löwdin's projections, Sb's p orbital along the axis of Vzz holds 0.97 electrons, and the two across it 1.26 each on average. These counts move charge from anions to cations, so they compare only between sites with like neighbours, and to about 0.03 electron. In our tests such counts followed large changes of a gradient, but not always those of about 10%.", "At Zr and Se, a coarser mesh of k-points may change the gradient by up to a quarter, or by 0.04 × 10²¹ V/m² where it is small."]}, "run_times": {"this_property": ["r²SCAN single point with electric field gradients (6 atoms, 3,000 k-points): 16 s on 16 vCPUs (AMD EPYC).", "r²SCAN single point with electric field gradients (6 atoms, 1,296 k-points): 24 s on 4 vCPUs (AMD EPYC).", "r²SCAN single point (6 atoms, 648 k-points): 24 s on 4 vCPUs (AMD EPYC).", "Together these used 7.5 vCPU-minutes."]}}